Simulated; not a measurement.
{"formula": "Na2CaP2O7", "space_group": "P-1", "property": "electric field gradients and quadrupole couplings", "method": {"name": "r²SCAN", "program": "dft", "known_error": "In our tests on 74 crystals, 83 quadrupole couplings of various elements lay typically 10% from the measured ones, and within 25% four times in five, though small ones can be far off."}, "notes": ["The gradients are for atoms at rest. Vzz is the tensor's principal value of largest size. A coupling is the size of eQVzz/h, for the isotope's tabulated quadrupole moment Q (Stone, IAEA, INDC(NDS)-0833, 2021). A site's number counts its element's sites in the structure's order.", "The remaining notes are on the crystal's structure and ground state.", "The gap in r²SCAN is typically 20 to 30% too narrow, by our tests."], "caution": "Some of these results are doubtful; see the notes after them.", "values": {"sites": {"Na1": {"Vzz_1e21_V_per_m2": 0.46, "asymmetry": 0.26, "Vzz_axis": "at 70° to its shortest bond (to O)", "isotope": "23Na", "quadrupole_coupling_size_MHz": 1.15, "highest_NQR_line_MHz": 0.579}, "Na2": {"Vzz_1e21_V_per_m2": -1.23, "asymmetry": 0.67, "Vzz_axis": "at 24° to its shortest bond (to O)", "isotope": "23Na", "quadrupole_coupling_size_MHz": 3.1, "highest_NQR_line_MHz": 1.66}, "Ca": {"Vzz_1e21_V_per_m2": 1.29, "asymmetry": 0.97, "isotope": "43Ca", "quadrupole_coupling_size_MHz": 1.27, "highest_NQR_line_MHz": 0.245}, "P1": {"Vzz_1e21_V_per_m2": 5.84, "asymmetry": 0.12}, "P2": {"Vzz_1e21_V_per_m2": 6.21, "asymmetry": 0.04}, "O1": {"Vzz_1e21_V_per_m2": 8.17, "asymmetry": 0.02, "isotope": "17O", "quadrupole_coupling_size_MHz": 5.06, "highest_NQR_line_MHz": 1.52}, "O2": {"Vzz_1e21_V_per_m2": 8.12, "asymmetry": 0.15, "isotope": "17O", "quadrupole_coupling_size_MHz": 5.03, "highest_NQR_line_MHz": 1.5}, "O3": {"Vzz_1e21_V_per_m2": 8.16, "asymmetry": 0.19, "isotope": "17O", "quadrupole_coupling_size_MHz": 5.05, "highest_NQR_line_MHz": 1.5}, "O4": {"Vzz_1e21_V_per_m2": 11.8, "asymmetry": 0.64, "isotope": "17O", "quadrupole_coupling_size_MHz": 7.33, "highest_NQR_line_MHz": 2.06}, "O5": {"Vzz_1e21_V_per_m2": 8.35, "asymmetry": 0.15, "isotope": "17O", "quadrupole_coupling_size_MHz": 5.17, "highest_NQR_line_MHz": 1.54}, "O6": {"Vzz_1e21_V_per_m2": 8.12, "asymmetry": 0.05, "isotope": "17O", "quadrupole_coupling_size_MHz": 5.02, "highest_NQR_line_MHz": 1.51}, "O7": {"Vzz_1e21_V_per_m2": 8.29, "asymmetry": 0.1, "isotope": "17O", "quadrupole_coupling_size_MHz": 5.13, "highest_NQR_line_MHz": 1.54}}}, "structure": {"cell": {"a": 5.393, "b": 7.084, "c": 8.847, "alpha": 68.86, "beta": 89.38, "gamma": 89.13}, "sites": [["Na", "2i", 0.2366, 0.3695, 0.0524], ["Na", "2i", 0.27, 0.2948, 0.4844], ["Ca", "2i", 0.2339, 0.7499, 0.2172], ["P", "2i", 0.2474, 0.6179, 0.6727], ["P", "2i", 0.2914, 0.9286, 0.8102], ["O", "2i", 0.0113, 0.4473, 0.2618], ["O", "2i", 0.1592, 0.1323, 0.7488], ["O", "2i", 0.1656, 0.7695, 0.9535], ["O", "2i", 0.2722, 0.8531, 0.6563], ["O", "2i", 0.2825, 0.6294, 0.4989], ["O", "2i", 0.4329, 0.0546, 0.1639], ["O", "2i", 0.4554, 0.5021, 0.7845]], "relaxed_in": "r²SCAN", "starting_structure": "a measured one from the Crystallography Open Database"}, "ground_state": {"method": "r²SCAN", "program": "dft", "energy_above_hull_meV_per_atom": 1, "magnetic_order": "none"}, "notes_on_the_results": {"notes": ["Where the asymmetry is near 1, Vzz's sign and axis say little."]}, "run_times": {"this_property": ["r²SCAN single point with electric field gradients (24 atoms, 144 k-points): 15 s on 16 vCPUs (AMD EPYC)."]}}